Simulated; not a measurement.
{"series": "A molecule parts over two of the surface's atoms (the etchant: Cl₂; the proton's relay: none; the earlier steps: 1 × Cl₂ on one cation; the atoms to which its halves are drawn: a cation and As)", "what_changes": "the surface and its site", "about": "These values are gathered from the members' own records, and the series may have further members that aren't given here. A pair of members is compared in the methods that have both. The methods disagree on it if two put it in opposite orders, each by more than any stated margin, and it's otherwise too close to tell if one is within that margin. Signs are counted likewise. A percentage is null where the mean size is within the margin. Agreement between methods doesn't show that they're right.", "quantities": [{"quantity": "the adsorption energy, in eV", "methods_and_checks": ["Plane-wave PAW DFT on slabs in VASP 6.6.1, with no zero-point terms. A learned potential proposed the structures, r²SCAN+rVV10 converged them, and any other method is a single point on those. This sort of step hasn't been checked against measurements. Where 17 saddles from the same search were set against experiments, mostly for small molecules on silicon and metals, r²SCAN+rVV10's energy from the gas was off by 0.38 eV on average (70% of their mean size), and too low in 16. These checks, and any counts of repeated searches, are from calculations in our DFT code, another code. The quickest 26 of 28 steps that were searched afresh in both codes had the same sort of outcome, though in one a search found only a part of the path. Their r²SCAN+rVV10 barriers and other energies differed by a mean 0.018 eV (under 2%), and by at most 0.05 eV but for two reaction energies (0.13 and 0.28 eV), whose searches probably found different products. The other 2 weren't compared. RPBE has no dispersion term, so can put a state that dispersion binds, as it does a large adsorbed molecule, far too high. The methods' agreement is therefore also counted without it."], "members": [{"member": "bare GaAs(110); Ga and As", "note": "Its own record lists a doubt. Its path starts with one bond already parted, for which no saddle was located. On its path the gas has already split at other atoms by the path's start, at -2.81 eV in r²SCAN+rVV10, and the way on to the named cation is uphill. In its path's product the new halogen also bridges to a second cation, Ga50.", "r²SCAN+rVV10": -0.64, "HSE06-D3(BJ)": -0.46, "rev-vdW-DF2": -0.69, "RPBE": -0.03}, {"member": "bare In₀.₅Ga₀.₅As(110); Ga and As", "note": "Its own record lists a doubt. Its path starts with one bond already parted, for which no saddle was located. On its path the gas has already split at other atoms by the path's start, at -2.85 eV in r²SCAN+rVV10, and the way on to the named cation is uphill. In its path's product the new halogen also bridges to a second cation, Ga56.", "r²SCAN+rVV10": -0.65, "HSE06-D3(BJ)": -0.45, "rev-vdW-DF2": -0.69, "RPBE": -0.04}], "agreement": {"margin": 0.03, "all methods but RPBE": {"on_each_member's_sign": {"agree": 2, "disagree": 0}, "on_each_pair's_order": {"agree": 0, "disagree": 0, "too_close_to_tell": 1}}, "all methods": {"on_each_member's_sign": {"agree": 1, "disagree": 0, "too_close_to_tell": 1}, "on_each_pair's_order": {"agree": 0, "disagree": 0, "too_close_to_tell": 1}}, "HSE06-D3(BJ) against r²SCAN+rVV10": {"on_each_member's_sign": {"agree": 2, "disagree": 0}, "on_each_pair's_order": {"agree": 0, "disagree": 0, "too_close_to_tell": 1}, "mean_difference": 0.19, "mean_absolute_difference_as_percent_of_the_mean_size": 29.5, "mean_absolute_difference_in_changes_between_members_as_percent_of_their_mean_size": null}, "rev-vdW-DF2 against r²SCAN+rVV10": {"on_each_member's_sign": {"agree": 2, "disagree": 0}, "on_each_pair's_order": {"agree": 0, "disagree": 0, "too_close_to_tell": 1}, "mean_difference": -0.045, "mean_absolute_difference_as_percent_of_the_mean_size": 7.0, "mean_absolute_difference_in_changes_between_members_as_percent_of_their_mean_size": null}, "RPBE against r²SCAN+rVV10": {"on_each_member's_sign": {"agree": 1, "disagree": 0, "too_close_to_tell": 1}, "on_each_pair's_order": {"agree": 0, "disagree": 0, "too_close_to_tell": 1}, "mean_difference": 0.61, "mean_absolute_difference_as_percent_of_the_mean_size": 94.6, "mean_absolute_difference_in_changes_between_members_as_percent_of_their_mean_size": null}}}, {"quantity": "the reaction energy, in eV", "methods_and_checks": ["Plane-wave PAW DFT on slabs in VASP 6.6.1, with no zero-point terms. A learned potential proposed the structures, r²SCAN+rVV10 converged them, and any other method is a single point on those. This sort of step hasn't been checked against measurements. Where 17 saddles from the same search were set against experiments, mostly for small molecules on silicon and metals, r²SCAN+rVV10's energy from the gas was off by 0.38 eV on average (70% of their mean size), and too low in 16. These checks, and any counts of repeated searches, are from calculations in our DFT code, another code. The quickest 26 of 28 steps that were searched afresh in both codes had the same sort of outcome, though in one a search found only a part of the path. Their r²SCAN+rVV10 barriers and other energies differed by a mean 0.018 eV (under 2%), and by at most 0.05 eV but for two reaction energies (0.13 and 0.28 eV), whose searches probably found different products. The other 2 weren't compared. RPBE has no dispersion term, so can put a state that dispersion binds, as it does a large adsorbed molecule, far too high. The methods' agreement is therefore also counted without it."], "members": [{"member": "bare GaAs(110); Ga and As", "note": "Its own record lists a doubt. On its path the gas has already split at other atoms by the path's start, at -2.81 eV in r²SCAN+rVV10, and the way on to the named cation is uphill. In its path's product the new halogen also bridges to a second cation, Ga50. Its path ends as *GaCl–Cl + Cl (on 1 As), where Cl63 is shared with Ga50.", "r²SCAN+rVV10": -2.28, "HSE06-D3(BJ)": -2.12, "rev-vdW-DF2": -2.19, "RPBE": -1.44}, {"member": "bare In₀.₅Ga₀.₅As(110); Ga and As", "note": "Its own record lists a doubt. On its path the gas has already split at other atoms by the path's start, at -2.85 eV in r²SCAN+rVV10, and the way on to the named cation is uphill. In its path's product the new halogen also bridges to a second cation, Ga56. Its path ends as *GaCl–Cl + Cl (on 1 As), where Cl63 is shared with Ga56.", "r²SCAN+rVV10": -2.57, "HSE06-D3(BJ)": -2.37, "rev-vdW-DF2": -2.45, "RPBE": -1.73}, {"member": "bare In₀.₅Ga₀.₅As(110); In and As", "note": "Its own record lists a doubt. On its path the gas has already split at other atoms by the path's start, at -2.78 eV in r²SCAN+rVV10, and the way on to the named cation is uphill. In its path's product the new halogen also bridges to a second cation, In53. Its path ends as *InCl–Cl + Cl (on 1 As), where Cl63 is shared with In53.", "r²SCAN+rVV10": -2.48, "HSE06-D3(BJ)": -2.33, "rev-vdW-DF2": -2.32, "RPBE": -1.65}], "agreement": {"margin": 0.03, "all methods but RPBE": {"on_each_member's_sign": {"agree": 3, "disagree": 0}, "on_each_pair's_order": {"agree": 3, "disagree": 0}}, "all methods": {"on_each_member's_sign": {"agree": 3, "disagree": 0}, "on_each_pair's_order": {"agree": 3, "disagree": 0}}, "HSE06-D3(BJ) against r²SCAN+rVV10": {"on_each_member's_sign": {"agree": 3, "disagree": 0}, "on_each_pair's_order": {"agree": 3, "disagree": 0}, "mean_difference": 0.17, "mean_absolute_difference_as_percent_of_the_mean_size": 7.0, "mean_absolute_difference_in_changes_between_members_as_percent_of_their_mean_size": 17.2}, "rev-vdW-DF2 against r²SCAN+rVV10": {"on_each_member's_sign": {"agree": 3, "disagree": 0}, "on_each_pair's_order": {"agree": 3, "disagree": 0}, "mean_difference": 0.123, "mean_absolute_difference_as_percent_of_the_mean_size": 5.0, "mean_absolute_difference_in_changes_between_members_as_percent_of_their_mean_size": 24.1}, "RPBE against r²SCAN+rVV10": {"on_each_member's_sign": {"agree": 3, "disagree": 0}, "on_each_pair's_order": {"agree": 3, "disagree": 0}, "mean_difference": 0.837, "mean_absolute_difference_as_percent_of_the_mean_size": 34.2, "mean_absolute_difference_in_changes_between_members_as_percent_of_their_mean_size": 3.4}}}]}